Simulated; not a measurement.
{"formula": "Ba2MgPt2In3", "space_group": "Cm", "property": "relaxed structure and formation energy", "method": {"name": "r²SCAN", "program": "our DFT code", "known_error": "On alloys and other crystals with few anions or none in our tests, it missed measured formation enthalpies by 0.05 eV per atom and volumes by 1.5% on average. Its competing phases and elements may have used any of our builds. Put on one zero, their energies agreed within 0.13 meV per atom in nine of ten, but about one magnetic run in fifty ended in another state."}, "notes": ["A learned potential took the relaxation's first steps, and DFT finished it. No distortion of lower symmetry was looked for, except any that an order of spins or orbitals brings, so the crystal may be unstable against one.", "The values with spin–orbit coupling rest on a further run, with no atom moved. All the others leave it out. In our tests on six compounds, our DFT code and VASP differed by 0.01 eV per atom on average in the coupling's effect on the formation energy.", "The hull is built from a list of measured and predicted phases of these elements, in the same method. Most of those were relaxed by a learned potential and then loosely by DFT, which in a few left the potential's cell as it was.", "In our tests the cohesive energies of 22 transition metals missed by 0.4 eV per atom on average, and a compound carries its elements' errors in proportion.", "The states at the Fermi level are averaged over about 0.1 eV.", "A label such as Ba1 counts that element's sites, in the structure's order.", "The formation energy is relative to bcc Ba, hcp Mg, fcc Pt and tetragonal In.", "Our list of phases has no other structure of this formula, so none was compared."], "structure": {"cell": {"a": 11.614, "b": 4.545, "c": 8.115, "beta": 90.09}, "sites": [["Ba", "2a", 0, 0, 0], ["Ba", "2a", 0.0995, 0, 0.4976], ["Mg", "2a", 0.3696, 0, 0.6895], ["Pt", "2a", 0.2747, 0, -0.0005], ["Pt", "2a", 0.8278, 0, 0.5023], ["In", "2a", 0.3849, 0, 0.3103], ["In", "2a", 0.7143, 0, 0.8044], ["In", "2a", 0.7175, 0, 0.1909]], "relaxed_in": "r²SCAN", "before_relaxation": {"source": "a calculated one from the Open Quantum Materials Database", "space_group": "Cm", "cell": {"a": 11.389, "b": 4.558, "c": 8.191, "beta": 90.08}, "sites": [["Ba", "2a", 0, 0, 0], ["Ba", "2a", 0.1083, 0, 0.5007], ["Mg", "2a", 0.3807, 0, 0.6925], ["Pt", "2a", 0.2791, 0, 0.0004], ["Pt", "2a", 0.832, 0, 0.505], ["In", "2a", 0.3954, 0, 0.3109], ["In", "2a", 0.7129, 0, 0.8048], ["In", "2a", 0.716, 0, 0.1943]]}}, "values": {"formation_energy_eV_per_atom": -0.764, "energy_above_hull_meV_per_atom": 19, "cohesive_energy_eV_per_atom": 3.81, "band_gap_eV": 0.0, "states_at_fermi_level_per_eV_per_atom": 0.43, "unenhanced_sommerfeld_coefficient_mJ_per_K2_per_mol_of_atoms": 1.01, "density_g_per_cm3": 8.01, "volume_Å3_per_atom": 26.77, "magnetic_order": "none", "formation_energy_with_spin_orbit_eV_per_atom": -0.748, "band_gap_with_spin_orbit_eV": 0.0, "states_at_fermi_level_with_spin_orbit_per_eV_per_atom": 0.43, "dimensions_of_bonding": 3, "is_polar": true, "nearest_neighbours_Å": {"Mg–Pt": 2.75, "Pt–In": 2.79, "Ba–Pt": 3.16}, "neighbours": {"Ba1": "3 Pt (1 at 3.19 and 2 at 3.47 Å), 8 In at 3.63 to 3.73 Å and 2 Mg at 3.71 Å", "Ba2": "3 Pt (1 at 3.16 and 2 at 3.49 Å), 3 Mg (1 at 3.50 and 2 at 3.84 Å) and 7 In at 3.62 to 3.70 Å", "Mg": "3 Pt (1 at 2.75 and 2 at 2.78 Å), 3 In (2 at 3.05 and 1 at 3.08 Å) and 5 Ba (1 at 3.50, 2 at 3.71 and 2 at 3.84 Å)", "Pt1": "1 Mg at 2.75 Å, 5 In (3 at 2.83 and 2 at 2.86 Å) and 3 Ba (1 at 3.19 and 2 at 3.47 Å)", "Pt2": "2 Mg at 2.78 Å, 4 In (1 at 2.79 and 3 at 2.83 Å) and 3 Ba (1 at 3.16 and 2 at 3.49 Å)", "In1": "3 Pt at 2.83 Å, 1 Mg at 3.08 Å, 2 In at 3.14 Å and 5 Ba (3 at 3.65 and 2 at 3.70 Å)", "In2": "3 Pt (1 at 2.79 and 2 at 2.86 Å), 2 Mg at 3.05 Å, 1 In at 3.14 Å and 5 Ba (2 at 3.62, 1 at 3.68 and 2 at 3.73 Å)", "In3": "3 Pt at 2.83 Å, 3 In at 3.14 Å and 5 Ba (1 at 3.63, 2 at 3.64 and 2 at 3.73 Å)"}, "lowest_mixture_of_other_formulas": [{"formula": "BaIn2", "space_group": "Imma", "share_of_atoms": 0.375, "formation_energy_eV_per_atom": -0.655, "structure_is_from": "the Materials Project"}, {"formula": "BaPtIn", "space_group": "P2_13", "share_of_atoms": 0.375, "formation_energy_eV_per_atom": -0.826, "structure_is_from": "Alexandria"}, {"formula": "MgPt", "space_group": "P4/mmm", "share_of_atoms": 0.25, "formation_energy_eV_per_atom": -0.912, "structure_is_by_analogy": true}], "energy_above_that_mixture_meV_per_atom": 19}, "notes_on_the_results": {"notes": ["No moments survive from a start with parallel spins."]}, "run_times": {"relaxation_and_ground_state": ["The learned potential PET-MAD, first guess at the structure, which DFT may not use (8 atoms): 13 s on 4 vCPUs (AMD EPYC).", "Our DFT code, r²SCAN single point, 3 runs (8 atoms): from 12 s (162 k-points, light settings) to 25 s (162 k-points, spin-polarised, light settings) on 4 vCPUs (AMD EPYC), summing to 59 s.", "Our DFT code, r²SCAN single point (8 atoms, 432 k-points): 14 s on 16 vCPUs (AMD EPYC).", "Our DFT code, r²SCAN relaxation, 2 runs (8 atoms): 16 s (200 k-points, 5 steps) and 25 s (432 k-points, 4 steps) on 16 vCPUs (AMD EPYC).", "Our DFT code, r²SCAN single point with band energies (8 atoms, 225 k-points, bands at 264 k-points): 22 s on 16 vCPUs (AMD EPYC).", "Our DFT code, r²SCAN single point with density of states (8 atoms, 96 k-points, 768-point k-mesh for the density of states): 23 s on 16 vCPUs (AMD EPYC).", "Our DFT code, r²SCAN+SOC single point with density of states (8 atoms, 96 k-points, 768-point k-mesh for the density of states): 56 s on 16 vCPUs (AMD EPYC).", "Together these used 46 vCPU-minutes."]}}